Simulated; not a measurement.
{"formula": "CsPbI3", "space_group": "Pnma", "property": "cell", "units": {"volume": "Å³ per atom", "a": "Å", "b": "Å", "c": "Å"}, "notes": ["The measured volume is a single paper's, mostly at room temperature, and other papers' can differ from it by 1 or 2%.", "A calculated cell leaves out zero-point and thermal expansion, unless its method names them.", "The starting structure is a measured one from the Crystallography Open Database, with 20 atoms in the primitive cell.", "Two forms have this group. This is the yellow one, and the black perovskite is calculated apart.", "A method without structure_from relaxed the crystal itself. Its time sums all of its runs on this crystal, with any search of magnetic orders. A method with structure_from starts from that ground state, whose runs its time leaves out, and so does one with relaxed_again_from, which then relaxes the crystal by its own method. Runs on elements and free atoms, which many crystals share, are mostly left out too. Machines differ, so like runs' times can differ severalfold. K-points are counted before symmetry."], "calculated": {"the local density approximation": [{"method": "LDA", "program": "our DFT code", "values": {"volume": 40.98, "a": 10.156, "b": 4.679, "c": 17.248}, "vCPU_hours": 0.28, "longest_run": "Our DFT code, LDA relaxation (20 atoms, 12 k-points, 7 steps): 44 s on 4 vCPUs (AMD EPYC)"}], "GGAs": [{"method": "AM05", "program": "VASP 6.6.1", "values": {"volume": 47.0, "a": 10.794, "b": 4.826, "c": 18.046}}, {"method": "BLYP", "program": "our DFT code", "values": {"volume": 53.94, "a": 11.581, "b": 5.02, "c": 18.555}, "vCPU_hours": 0.74, "longest_run": "Our DFT code, BLYP relaxation (20 atoms, 12 k-points, 9 steps): 67 s on 4 vCPUs (AMD EPYC)"}, {"method": "PBE", "program": "VASP 6.6.1", "values": {"volume": 48.48, "a": 10.887, "b": 4.891, "c": 18.21}}, {"method": "PBE", "program": "our DFT code", "values": {"volume": 48.47, "a": 10.892, "b": 4.89, "c": 18.203}, "vCPU_hours": 0.59, "longest_run": "Our DFT code, PBE relaxation (20 atoms, 42 k-points, 2 steps): 64 s on 16 vCPUs (Intel Xeon)"}, {"method": "PBEsol", "program": "our DFT code", "values": {"volume": 43.72, "a": 10.41, "b": 4.758, "c": 17.652}, "vCPU_hours": 0.38, "longest_run": "Our DFT code, PBEsol relaxation (20 atoms, 12 k-points, 7 steps): 52 s on 4 vCPUs (AMD EPYC)"}, {"method": "PBEsol", "program": "VASP 6.6.1", "values": {"volume": 43.74, "a": 10.406, "b": 4.759, "c": 17.668}}, {"method": "revPBE", "program": "our DFT code", "values": {"volume": 53.6, "a": 11.529, "b": 4.989, "c": 18.638}, "vCPU_hours": 0.96, "longest_run": "Our DFT code, revPBE single point with band energies (20 atoms, 12 k-points, bands at 35 k-points): 90 s on 16 vCPUs (Intel Xeon)"}, {"method": "RPBE", "program": "our DFT code", "values": {"volume": 54.75, "a": 11.64, "b": 5.021, "c": 18.736}, "vCPU_hours": 0.4, "longest_run": "Our DFT code, RPBE relaxation (20 atoms, 12 k-points, 9 steps): 67 s on 4 vCPUs (AMD EPYC)"}], "GGAs with dispersion forces": [{"method": "BEEF-vdW", "program": "VASP 6.6.1", "values": {"volume": 50.16, "a": 10.969, "b": 4.958, "c": 18.447}}, {"method": "optB86b-vdW", "program": "VASP 6.6.1", "values": {"volume": 44.31, "a": 10.426, "b": 4.791, "c": 17.739}}, {"method": "optB88-vdW", "program": "VASP 6.6.1", "values": {"volume": 45.0, "a": 10.48, "b": 4.823, "c": 17.808}}, {"method": "PBE+D3", "program": "our DFT code", "values": {"volume": 44.58, "a": 10.469, "b": 4.785, "c": 17.799}, "vCPU_hours": 0.32, "longest_run": "Our DFT code, PBE+D3 relaxation (20 atoms, 12 k-points, 6 steps): 42 s on 4 vCPUs (AMD EPYC)"}, {"method": "rev-vdW-DF2", "program": "VASP 6.6.1", "values": {"volume": 44.6, "a": 10.449, "b": 4.805, "c": 17.766}}, {"method": "revPBE+D3", "program": "our DFT code", "values": {"volume": 44.94, "a": 10.517, "b": 4.768, "c": 17.926}, "vCPU_hours": 0.49, "longest_run": "Our DFT code, revPBE+D3 relaxation (20 atoms, 12 k-points, 7 steps): 51 s on 4 vCPUs (AMD EPYC)"}, {"method": "rVV10", "program": "VASP 6.6.1", "values": {"volume": 45.05, "a": 10.473, "b": 4.838, "c": 17.782}}, {"method": "vdW-DF-cx", "program": "VASP 6.6.1", "values": {"volume": 43.84, "a": 10.399, "b": 4.763, "c": 17.704}}, {"method": "vdW-DF2", "program": "VASP 6.6.1", "values": {"volume": 49.6, "a": 10.84, "b": 4.996, "c": 18.319}}, {"method": "vdW-DF3-opt2", "program": "VASP 6.6.1", "values": {"volume": 43.96, "a": 10.389, "b": 4.787, "c": 17.676}}], "meta-GGAs": [{"method": "LAK", "program": "VASP 6.6.1", "values": {"volume": 47.68, "a": 10.679, "b": 4.941, "c": 18.074}}, {"method": "MS2", "program": "VASP 6.6.1", "values": {"volume": 46.15, "a": 10.645, "b": 4.82, "c": 17.988}}, {"method": "revTPSS", "program": "VASP 6.6.1", "values": {"volume": 46.88, "a": 10.669, "b": 4.856, "c": 18.098}}, {"method": "r²SCAN", "program": "our DFT code", "values": {"volume": 46.58, "a": 10.669, "b": 4.847, "c": 18.017}, "vCPU_hours": 0.55, "longest_run": "Our DFT code, r²SCAN single point (20 atoms, 12 k-points, spin-polarised): 51 s on 4 vCPUs (AMD EPYC)"}, {"method": "r²SCAN", "program": "VASP 6.6.1", "values": {"volume": 46.59, "a": 10.671, "b": 4.848, "c": 18.014}}, {"method": "r²SCAN", "program": "ABINIT 10.8.3", "values": {"volume": 46.68, "a": 10.675, "b": 4.851, "c": 18.028}}, {"method": "r²SCAN+D3", "program": "our DFT code", "values": {"volume": 45.08, "a": 10.519, "b": 4.807, "c": 17.833}, "vCPU_hours": 0.49, "longest_run": "Our DFT code, r²SCAN+D3 single point (20 atoms, 12 k-points, spin-polarised): 63 s on 4 vCPUs (AMD EPYC)"}, {"method": "r²SCAN+D4", "program": "our DFT code", "values": {"volume": 45.56, "a": 10.564, "b": 4.82, "c": 17.894}, "vCPU_hours": 0.68, "longest_run": "Our DFT code, r²SCAN+D4 single point (20 atoms, 12 k-points, spin-polarised): 64 s on 4 vCPUs (AMD EPYC)"}, {"method": "r²SCAN+rVV10", "program": "our DFT code", "values": {"volume": 44.4, "a": 10.448, "b": 4.789, "c": 17.746}, "vCPU_hours": 0.65, "longest_run": "Our DFT code, r²SCAN+rVV10 single point (20 atoms, 12 k-points, spin-polarised): 51 s on 4 vCPUs (AMD EPYC)"}, {"method": "r²SCAN-L", "program": "VASP 6.6.1", "values": {"volume": 46.23, "a": 10.603, "b": 4.857, "c": 17.954}}, {"method": "SCAN", "program": "VASP 6.6.1", "values": {"volume": 45.86, "a": 10.592, "b": 4.829, "c": 17.932}}], "hybrid functionals": [{"method": "B3LYP", "program": "our DFT code", "values": {"volume": 51.63, "a": 11.335, "b": 4.96, "c": 18.365}, "vCPU_hours": 3.1, "longest_run": "Our DFT code, B3LYP relaxation (20 atoms, 6 k-points, 7 steps): 2.0 min on 32 vCPUs (Intel Xeon)"}, {"method": "HSE06", "program": "our DFT code", "notes": ["If this is a halide perovskite, that gap is far too narrow: in our tests by 0.5 eV with germanium, and in static cubic cells by 1.1 to 2.1 with tin and 1.5 with lead."], "values": {"volume": 47.45, "a": 10.79, "b": 4.856, "c": 18.111}, "vCPU_hours": 2.6, "longest_run": "Our DFT code, HSE06 relaxation (20 atoms, 6 k-points, 5 steps): 1.9 min on 32 vCPUs (Intel Xeon)"}, {"method": "HSE06", "program": "VASP 6.6.1", "values": {"volume": 47.1, "a": 10.695, "b": 4.85, "c": 18.163}}, {"method": "HSE06+D3", "program": "our DFT code", "values": {"volume": 42.7, "a": 10.3, "b": 4.725, "c": 17.549}, "vCPU_hours": 1.8, "longest_run": "Our DFT code, HSE06+D3 relaxation (20 atoms, 8 k-points, 6 steps): 97 s on 32 vCPUs (Intel Xeon)"}, {"method": "HSEsol", "program": "our DFT code", "values": {"volume": 44.06, "a": 10.459, "b": 4.757, "c": 17.709}, "vCPU_hours": 6.0, "longest_run": "Our DFT code, HSEsol relaxation (20 atoms, 6 k-points, 5 steps): 5.2 min on 32 vCPUs (AMD EPYC)"}, {"method": "PBE0", "program": "our DFT code", "values": {"volume": 47.3, "a": 10.776, "b": 4.852, "c": 18.096}, "vCPU_hours": 2.1, "longest_run": "Our DFT code, PBE0 relaxation (20 atoms, 6 k-points, 5 steps): 92 s on 32 vCPUs (Intel Xeon)"}, {"method": "r²SCAN0", "program": "our DFT code", "values": {"volume": 46.16, "a": 10.622, "b": 4.832, "c": 17.987}, "vCPU_hours": 2.2, "longest_run": "Our DFT code, r²SCAN0 relaxation (20 atoms, 6 k-points, 4 steps): 96 s on 32 vCPUs (Intel Xeon)"}, {"method": "r²SCANh", "program": "our DFT code", "values": {"volume": 46.37, "a": 10.642, "b": 4.838, "c": 18.01}, "vCPU_hours": 2.2, "longest_run": "Our DFT code, r²SCAN single point with band energies (20 atoms, 12 k-points, bands at 41 k-points): 1.8 min on 16 vCPUs (Intel Xeon)"}]}, "without_a_value": [{"methods": ["OFR2 in VASP"], "why": "Our set-up doesn't run it."}]}